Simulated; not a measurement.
{"material": "amorphous Ge₁₆Se₈₄", "family": "selector and phase-change alloys", "design": {"base": "Se", "second": "Ge", "second_percent": 16, "third": null, "third_percent": 0, "fourth": null, "fourth_percent": 0}, "nominal_atomic_percent": {"Ge": 16.0, "Se": 84.0}, "method": "One cell of this glass, which learned potentials quenched from the melt and DFT then relaxed. One cell's values scatter about the glass's. The melts were cooled under a load, which was chosen to bring six trial glasses near their measured densities. So fast a quench leaves more disorder than a real glass has, and the composition may really crystallise or unmix. VASP then calculated the cells in r²SCAN+rVV10 at one k-point, without spin. A cell counts as relaxed if no force is over 0.15 eV/Å. A learned potential proposes how the ions follow a strain or a field, and directions in which it slides are pinned. That can leave one cell's modulus a fifth too high. The moduli are Voigt's averages, an upper bound. Neighbours are counted within 0.4 Å of the sum of their covalent radii but not across four-membered rings, and their means are over the atoms. The mean bond length averages each kind of bond's median. The formation energy is from the elements' crystals and molecules, whose runs had their own cutoff and k-meshes, with no correction. The electrons' responses are plain r²SCAN's. The spectrum is of independent electrons on a finer mesh, with the empty bands raised by HSE06's shift. Tauc's line is fitted where α is 100,000 to 400,000 per cm. The index is at 1550 nm, from that spectrum alone. The index leaves out the defects' absorption, below the Tauc gap or under 0.25 eV in r²SCAN. A nearly gapless cell's index can be a fifth from the others'.", "check_against_measurements": {"summary": "Against measurements on chalcogenide films and glasses, this method's mean error, and its root-mean-square error in a change, were: density 3% low and 4% (32 cases, and 1 with no value); Young's modulus 14% low and 20% (32 cases); index 7% high and 11% (18 cases); dielectric constant κ 4% high and 24% (8 cases, and 2 with no value); Tauc gap 22% low and 29% (27 cases). Over amorphous materials of all sorts, they were 1% high and 2% for 50 bond lengths, and 1% high and 13% for 53 coordination numbers. Between like materials the Tauc gap did no better than predicting no change. There were too few cases to judge dielectric constant κ. No formation energy or thermal conductivity was compared.", "properties": {"density": {"bar": "met", "least_change_taken_as_resolved": "10%"}, "Young's modulus": {"bar": "missed, with an error in a change of 20%, against a bar of 13% and 44% for predicting no change", "least_change_taken_as_resolved": "22%"}, "refractive index": {"bar": "missed, with an error in a change of 11%, against a bar of 3.5% and 22% for predicting no change", "least_change_taken_as_resolved": "13%"}, "mean bond length": {"bar": "missed, with an error in a change of 2.7% among films, against a bar of 2% and 22% for predicting no change", "least_change_taken_as_resolved": "4%"}, "mean coordination number": {"bar": "missed, with an error in a change of 13% (15% among films), against a bar of 10% and 69% for predicting no change", "least_change_taken_as_resolved": "17%"}}, "failed": {"Tauc gap, between like materials": "an error in a change of 29%, against a bar of 9% and 24% for predicting no change"}}, "atoms_in_the_cell": {"Ge": 16, "Se": 84}, "density_g_per_cm3": 4.251, "youngs_modulus_gpa": 13.391, "mean_coordination": 2.32, "mean_bond_length_angstrom": 2.373, "formation_energy_ev_per_atom": -0.061, "static_dielectric_constant": 8.231, "refractive_index": 2.557, "tauc_gap_ev": 1.711, "bulk_modulus_gpa": 11.724, "shear_modulus_gpa": 5.113, "electronic_dielectric_constant": 6.508, "hse06_gap_between_levels_at_gamma_ev": 1.925, "failures": [], "structure_from_the_learned_potential": {"cubic_cell_side_angstrom": 14.547, "positions_angstrom": {"Ge": [[1.07, 9.018, 8.914], [5.917, 6.236, 3.309], [3.78, 2.579, 12.035], [4.134, 7.582, 8.228], [3.99, 0.452, 6.817], [10.786, 13.126, 11.646], [7.876, 8.802, 1.75], [9.012, 1.087, 13.608], [0.657, 3.62, 12.891], [12.195, 10.502, 9.647], [6.532, 13.443, 6.295], [1.208, 2.626, 6.145], [11.131, 8.819, 0.209], [12.667, 7.684, 7.512], [7.667, 11.738, 3.567], [12.74, 9.543, 2.734]], "Se": [[7.84, 6.439, 1.97], [13.825, 12.389, 4.479], [5.734, 9.852, 1.657], [5.627, 0.774, 5.134], [9.081, 14.179, 10.364], [9.454, 1.74, 11.353], [4.502, 4.821, 12.277], [12.393, 10.764, 0.713], [4.866, 2.876, 1.794], [11.269, 5.65, 13.073], [0.035, 8.897, 6.804], [14.1, 4.64, 2.136], [12.565, 14.358, 4.22], [7.854, 3.563, 6.446], [9.556, 6.911, 5.803], [1.247, 12.669, 0.942], [4.102, 7.493, 2.397], [10.962, 9.259, 8.073], [9.016, 9.778, 3.583], [13.681, 0.661, 13.394], [2.243, 13.49, 6.259], [8.901, 13.611, 6.388], [6.365, 0.966, 1.722], [7.098, 11.081, 11.488], [4.688, 5.957, 6.587], [5.712, 7.575, 10.003], [10.212, 13.564, 13.913], [2.145, 6.921, 9.341], [1.498, 5.027, 3.561], [12.958, 2.865, 12.842], [1.76, 10.158, 3.684], [2.77, 11.027, 1.758], [1.703, 2.76, 10.937], [11.776, 14.212, 2.048], [12.977, 13.673, 10.826], [1.745, 1.956, 3.908], [9.287, 2.626, 2.549], [12.915, 3.133, 3.502], [12.182, 7.787, 12.896], [5.478, 3.954, 3.81], [7.066, 10.814, 9.166], [3.785, 9.652, 7.098], [3.104, 2.507, 7.619], [5.323, 13.689, 8.314], [0.539, 11.784, 13.472], [13.802, 0.663, 1.152], [6.519, 4.447, 13.503], [9.52, 5.543, 11.491], [13.763, 1.565, 6.922], [6.797, 12.006, 1.403], [8.884, 9.326, 14.22], [1.473, 6.725, 0.26], [11.905, 6.548, 5.58], [0.962, 5.998, 12.677], [7.958, 2.481, 8.474], [8.883, 13.734, 4.038], [0.835, 4.991, 5.777], [6.675, 0.657, 13.98], [12.115, 10.742, 4.681], [7.557, 8.512, 8.945], [11.844, 4.249, 8.806], [6.215, 3.459, 9.746], [9.673, 3.06, 0.219], [6.261, 7.313, 5.411], [10.762, 4.112, 3.552], [14.091, 9.452, 10.678], [4.066, 12.717, 12.802], [7.736, 6.302, 12.805], [10.669, 10.77, 11.47], [8.85, 5.518, 7.488], [0.3, 8.456, 3.006], [1.983, 12.813, 11.832], [12.607, 12.655, 8.733], [5.366, 1.438, 10.727], [1.975, 14.105, 4.022], [11.42, 7.614, 2.24], [3.319, 1.381, 14.036], [3.855, 6.235, 0.4], [13.341, 2.467, 9.047], [1.703, 2.891, 0.395], [6.015, 11.409, 5.237], [2.731, 10.7, 8.914], [12.999, 6.225, 9.41], [5.007, 10.571, 12.345]]}}, "structure_relaxed_by_dft": {"cubic_cell_side_angstrom": 14.495, "positions_angstrom": {"Ge": [[1.1, 8.873, 8.846], [5.856, 6.221, 3.384], [3.741, 2.579, 11.972], [4.18, 7.389, 8.291], [4.207, 0.539, 6.747], [10.857, 13.14, 11.522], [7.687, 8.75, 1.737], [8.999, 1.139, 13.501], [0.608, 3.655, 12.791], [12.197, 10.41, 9.591], [6.769, 13.492, 6.301], [1.277, 2.606, 6.1], [10.876, 8.807, 0.139], [12.596, 7.676, 7.404], [7.623, 11.686, 3.571], [12.521, 9.474, 2.687]], "Se": [[7.699, 6.374, 1.94], [13.777, 12.25, 4.386], [5.539, 9.786, 1.798], [5.875, 0.837, 5.066], [9.201, 14.223, 10.205], [9.488, 1.83, 11.247], [4.408, 4.83, 12.285], [12.087, 10.769, 0.736], [4.937, 2.911, 1.742], [11.271, 5.605, 12.924], [0.037, 8.887, 6.74], [13.948, 4.682, 2.26], [12.609, 14.296, 4.172], [7.911, 3.554, 6.408], [9.502, 6.962, 5.717], [1.02, 12.565, 1.028], [4.029, 7.446, 2.443], [10.883, 9.212, 8.034], [8.916, 9.682, 3.54], [13.709, 0.651, 13.285], [2.454, 13.505, 6.162], [9.144, 13.595, 6.26], [6.405, 0.924, 1.702], [7.035, 11.443, 11.456], [5.045, 5.785, 6.752], [5.66, 7.467, 10.154], [10.23, 13.578, 13.789], [2.102, 6.725, 9.232], [1.422, 5.074, 3.641], [12.881, 2.784, 12.638], [1.593, 9.963, 3.765], [2.595, 11.004, 1.927], [1.676, 2.795, 10.848], [11.762, 14.226, 2.005], [13.08, 13.598, 10.722], [1.823, 2.015, 3.855], [9.2, 2.59, 2.575], [12.837, 3.097, 3.594], [11.902, 7.846, 12.709], [5.157, 3.989, 3.82], [6.79, 10.793, 9.212], [3.914, 9.43, 7.095], [3.243, 2.576, 7.5], [5.58, 13.85, 8.327], [0.396, 11.593, 13.516], [13.726, 0.821, 1.102], [6.45, 4.44, 13.487], [9.502, 5.329, 11.406], [13.879, 1.406, 6.933], [6.588, 12.002, 1.498], [8.619, 9.318, 14.126], [1.512, 6.679, 0.288], [11.851, 6.586, 5.445], [0.905, 6.048, 12.65], [8.024, 2.556, 8.477], [8.97, 13.634, 3.912], [0.782, 4.966, 5.86], [6.67, 0.693, 13.888], [12.046, 10.651, 4.699], [7.486, 8.537, 9.154], [11.765, 4.195, 8.512], [6.224, 3.473, 9.751], [9.567, 3.097, 0.249], [6.236, 7.379, 5.448], [10.653, 4.042, 3.65], [14.036, 9.226, 10.606], [3.914, 12.685, 13.0], [7.765, 6.201, 12.766], [10.648, 10.775, 11.381], [8.837, 5.562, 7.425], [0.118, 8.351, 2.906], [1.89, 12.594, 11.884], [12.733, 12.528, 8.651], [5.33, 1.433, 10.673], [2.18, 14.111, 3.938], [11.26, 7.513, 2.095], [3.248, 1.367, 13.951], [3.904, 6.133, 0.448], [13.315, 2.484, 8.943], [1.694, 2.939, 0.331], [6.12, 11.423, 5.377], [2.822, 10.495, 8.895], [12.846, 6.157, 9.266], [5.146, 10.695, 12.599]]}}, "run_times": ["melt and quench on a learned NEP in LAMMPS, and an anneal on PET-MAD-S 1.6, 6 runs (100 atoms): 1,034 to 1,225 s each on 4 vCPUs (AMD EPYC).", "r²SCAN+rVV10 relaxation in VASP, 6 runs (100 atoms): 461 to 2,660 s each on 16 vCPUs (AMD EPYC, Intel Xeon).", "r²SCAN response to a field in VASP, 4 runs (100 atoms): 1,039 to 2,802 s each on 16 vCPUs (AMD EPYC, Intel Xeon).", "r²SCAN+rVV10 force constants in VASP, 4 runs (100 atoms): 502 to 746 s each on 16 vCPUs (AMD EPYC, Intel Xeon).", "r²SCAN+rVV10 elastic constants in VASP, 6 runs (100 atoms): 768 to 1,265 s each on 16 vCPUs (AMD EPYC, Intel Xeon).", "HSE06 levels in VASP, 4 runs (100 atoms): 193 to 287 s each on 16 vCPUs (AMD EPYC, Intel Xeon).", "r²SCAN optical spectrum in VASP, 4 runs (100 atoms): 425 to 730 s each on 16 vCPUs (AMD EPYC, Intel Xeon)."]}